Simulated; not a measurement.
{"formula": "Ti3Ir4Al8", "space_group": "Fm-3m", "property": "relaxed structure and formation energy", "method": {"name": "r²SCAN", "program": "dft", "known_error": "On alloys and other crystals with few anions or none in our tests, it missed measured formation enthalpies by 0.05 eV per atom and volumes by 1.5% on average. Its competing phases and elements may have used any of our builds. Put on one zero, their energies agreed within 0.13 meV per atom in nine of ten, but about one magnetic run in fifty ended in another state."}, "notes": ["A learned potential took the relaxation's first steps, and DFT finished it. No distortion of lower symmetry was looked for, except any that an order of spins or orbitals brings, so the crystal may be unstable against one.", "The values with spin–orbit coupling rest on a further run, with no atom moved and the spins started along c. All the others leave it out.", "The hull is built from a list of measured and predicted phases of these elements, in the same method. Most of those were relaxed by a learned potential and then loosely by DFT, which in a few left the potential's cell as it was.", "In our tests the cohesive energies of 22 transition metals missed by 0.4 eV per atom on average, and a compound carries its elements' errors in proportion.", "The states at the Fermi level are averaged over about 0.1 eV.", "A label such as Ir1 counts that element's sites, in the structure's order.", "The formation energy is relative to ω-Ti (lower in r²SCAN than its usual form), fcc Ir and fcc Al.", "Our list of phases has no other structure of this formula, so none was compared."], "caution": "Some of these results are doubtful; see the notes after them.", "structure": {"cell": {"a": 12.123}, "sites": [["Ti", "24e", 0.2092, 0, 0], ["Ir", "4a", 0, 0, 0], ["Ir", "4b", 0.5, 0.5, 0.5], ["Ir", "24d", 0, 0.25, 0.25], ["Al", "32f", 0.157, 0.157, 0.157], ["Al", "32f", 0.3787, 0.3787, 0.3787]], "relaxed_in": "r²SCAN", "before_relaxation": {"source": "a guess, made by putting other elements into another crystal's structure, and relaxing or resizing it with learned potentials", "space_group": "Fm-3m", "cell": {"a": 12.148}, "sites": [["Ti", "24e", 0.2101, 0, 0], ["Ir", "4a", 0, 0, 0], ["Ir", "4b", 0.5, 0.5, 0.5], ["Ir", "24d", 0, 0.25, 0.25], ["Al", "32f", 0.1541, 0.1541, 0.1541], ["Al", "32f", 0.3783, 0.3783, 0.3783]]}}, "values": {"formation_energy_eV_per_atom": -0.9, "energy_above_hull_meV_per_atom": 0, "cohesive_energy_eV_per_atom": 5.65, "band_gap_eV": 0.0, "states_at_fermi_level_per_eV_per_atom": 0.33, "unenhanced_sommerfeld_coefficient_mJ_per_K2_per_mol_of_atoms": 0.77, "density_g_per_cm3": 8.41, "volume_Å3_per_atom": 14.85, "magnetic_order": "antiferromagnetic", "kind_of_order_is_decided_in_this_method": true, "net_moment_μB_per_formula_unit": 0.0, "formation_energy_with_spin_orbit_eV_per_atom": -0.896, "band_gap_with_spin_orbit_eV": 0.0, "states_at_fermi_level_with_spin_orbit_per_eV_per_atom": 0.36, "dimensions_of_bonding": 3, "is_polar": false, "nearest_neighbours_Å": {"Ir–Al": 2.48, "Ti–Ir": 2.54}, "neighbours": {"Ti": "5 Ir (1 at 2.54 and 4 at 3.07 Å) and 8 Al (4 at 2.77 and 4 at 2.92 Å)", "Ir1": "6 Ti at 2.54 Å [octahedron]", "Ir2": "8 Al at 2.55 Å [cube]", "Ir3": "8 Al (4 at 2.48 and 4 at 2.65 Å) and 4 Ti at 3.07 Å [icosahedron]", "Al1": "3 Ir at 2.48 Å, 6 Al (3 at 2.76 and 3 at 3.19 Å) and 3 Ti at 2.77 Å", "Al2": "4 Ir (1 at 2.55 and 3 at 2.65 Å), 6 Al (3 at 2.76 and 3 at 2.94 Å) and 3 Ti at 2.92 Å"}, "shortest_distances_of_other_pairs_Å": {"Ti–Ti": 3.59}, "lowest_mixture_of_other_formulas": [{"formula": "Ti8Ir7Al15", "space_group": "Imm2", "share_of_atoms": 0.75, "formation_energy_eV_per_atom": -0.896, "structure_is_by_analogy": true}, {"formula": "IrAl2", "space_group": "Cmcm", "share_of_atoms": 0.2, "formation_energy_eV_per_atom": -0.881, "structure_is_by_analogy": true}, {"formula": "IrAl", "space_group": "Pm-3m", "share_of_atoms": 0.05, "formation_energy_eV_per_atom": -1.037, "structure_is_from": "the Materials Project"}], "energy_above_that_mixture_meV_per_atom": 0}, "notes_on_the_results": {"notes": ["The relaxed crystal is itself among the listed phases, one built by analogy with a form of Hf₃Ir₄Al₈.", "Only some starts reach its moments, and DFT often gives such a metal moments that the real one lacks, so this one's may not be real."]}, "run_times": {"relaxation_and_ground_state": ["The learned potential PET-MAD, first guess at the structure, which DFT may not use (30 atoms): 13 s on 4 vCPUs (AMD EPYC).", "r²SCAN single point, 5 runs (30 atoms): from 15 s (4×4×4 k-mesh, light settings) to 36 s (4×4×4 k-mesh, spin-polarised, light settings) on 4 vCPUs (Intel Xeon), summing to 2.3 min.", "r²SCAN single point, 10 runs: from 8 s (30 atoms, 6×6×6 k-mesh) to 2.0 min (60 atoms, 32 k-points, spin-polarised, light settings) on 16 vCPUs, summing to 7.0 min.", "r²SCAN relaxation (30 atoms, 5×5×5 k-mesh, 5 steps): 13 s on 16 vCPUs (AMD EPYC).", "r²SCAN single point with band energies (60 atoms, 108 k-points, bands at 39 k-points, spin-polarised): 1.9 min on 16 vCPUs (AMD EPYC).", "r²SCAN single point with density of states (60 atoms, 32 k-points, 256-point k-mesh for the density of states, spin-polarised): 76 s on 16 vCPUs (AMD EPYC).", "r²SCAN+SOC single point with density of states (60 atoms, 32 k-points, 256-point k-mesh for the density of states): 5.0 min on 16 vCPUs (AMD EPYC).", "Together these used 4.3 vCPU-hours."]}}